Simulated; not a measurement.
{"formula": "C12H9ClN2S", "space_group": "P-1", "property": "electric field gradients and quadrupole couplings", "method": {"name": "r²SCAN+rVV10", "program": "dft", "known_error": "In our tests on 74 crystals, 83 quadrupole couplings of various elements lay typically 10% from the measured ones, and within 25% four times in five, though small ones can be far off."}, "notes": ["The gradients are for atoms at rest. Vzz is the tensor's principal value of largest size. A coupling is the size of eQVzz/h, for the isotope's tabulated quadrupole moment Q (Stone, IAEA, INDC(NDS)-0833, 2021). A site's number counts its element's sites in the structure's order.", "Our tests had no ²H, and no ¹⁴N in a molecule. Where water or a CH₃, NH₃ or NH₄ group turns, a measured coupling is an average, and can be far smaller.", "The remaining notes are on the crystal's structure and ground state.", "In a crystal of molecules, the gap in r²SCAN+rVV10 was typically 35 to 45% narrower than by G₀W₀ in our tests."], "caution": "Some of these results are doubtful; see the notes after them.", "values": {"sites": {"C1": {"Vzz_1e21_V_per_m2": 2.57, "asymmetry": 0.12}, "C2": {"Vzz_1e21_V_per_m2": -1.59, "asymmetry": 0.09}, "C3": {"Vzz_1e21_V_per_m2": 2.46, "asymmetry": 0.53}, "C4": {"Vzz_1e21_V_per_m2": 2.45, "asymmetry": 0.27}, "C5": {"Vzz_1e21_V_per_m2": 1.57, "asymmetry": 0.31}, "C6": {"Vzz_1e21_V_per_m2": 2.06, "asymmetry": 0.83}, "C7": {"Vzz_1e21_V_per_m2": 2.58, "asymmetry": 0.36}, "C8": {"Vzz_1e21_V_per_m2": -2.4, "asymmetry": 0.54}, "C9": {"Vzz_1e21_V_per_m2": -3.51, "asymmetry": 0.86}, "C10": {"Vzz_1e21_V_per_m2": 2.77, "asymmetry": 0.04}, "C11": {"Vzz_1e21_V_per_m2": 1.08, "asymmetry": 0.15}, "C12": {"Vzz_1e21_V_per_m2": 2.55, "asymmetry": 0.25}, "H1": {"Vzz_1e21_V_per_m2": 2.9, "asymmetry": 0.06, "isotope": "2H", "quadrupole_coupling_size_MHz": 0.2, "highest_NQR_line_MHz": 0.153}, "H2": {"Vzz_1e21_V_per_m2": 2.9, "asymmetry": 0.08, "isotope": "2H", "quadrupole_coupling_size_MHz": 0.2, "highest_NQR_line_MHz": 0.154}, "H3": {"Vzz_1e21_V_per_m2": 2.97, "asymmetry": 0.1, "isotope": "2H", "quadrupole_coupling_size_MHz": 0.205, "highest_NQR_line_MHz": 0.159}, "H4": {"Vzz_1e21_V_per_m2": 3.05, "asymmetry": 0.12, "isotope": "2H", "quadrupole_coupling_size_MHz": 0.211, "highest_NQR_line_MHz": 0.164}, "H5": {"Vzz_1e21_V_per_m2": 2.69, "asymmetry": 0.03, "isotope": "2H", "quadrupole_coupling_size_MHz": 0.186, "highest_NQR_line_MHz": 0.141}, "H6": {"Vzz_1e21_V_per_m2": 2.9, "asymmetry": 0.06, "isotope": "2H", "quadrupole_coupling_size_MHz": 0.201, "highest_NQR_line_MHz": 0.154}, "H7": {"Vzz_1e21_V_per_m2": 2.89, "asymmetry": 0.04, "isotope": "2H", "quadrupole_coupling_size_MHz": 0.2, "highest_NQR_line_MHz": 0.152}, "H8": {"Vzz_1e21_V_per_m2": 2.66, "asymmetry": 0.03, "isotope": "2H", "quadrupole_coupling_size_MHz": 0.184, "highest_NQR_line_MHz": 0.139}, "H9": {"Vzz_1e21_V_per_m2": 2.85, "asymmetry": 0.04, "isotope": "2H", "quadrupole_coupling_size_MHz": 0.197, "highest_NQR_line_MHz": 0.15}, "N1": {"Vzz_1e21_V_per_m2": -4.4, "asymmetry": 0.1, "isotope": "14N", "quadrupole_coupling_size_MHz": 2.17, "highest_NQR_line_MHz": 1.69}, "N2": {"Vzz_1e21_V_per_m2": -7.18, "asymmetry": 0.48, "isotope": "14N", "quadrupole_coupling_size_MHz": 3.55, "highest_NQR_line_MHz": 3.09}, "S": {"Vzz_1e21_V_per_m2": 19.0, "asymmetry": 0.92, "isotope": "33S", "quadrupole_coupling_size_MHz": 31.9, "highest_NQR_line_MHz": 18.1}, "Cl": {"Vzz_1e21_V_per_m2": 34.3, "asymmetry": 0.1, "Vzz_axis": "towards a neighbouring C", "isotope": "35Cl", "quadrupole_coupling_size_MHz": 67.8, "highest_NQR_line_MHz": 34.0}}}, "structure": {"cell": {"a": 6.933, "b": 7.555, "c": 10.327, "alpha": 92.74, "beta": 89.79, "gamma": 98.96}, "sites": [["C", "2i", 0.0272, 0.4534, 0.2361], ["C", "2i", 0.0888, 0.2956, 0.027], ["C", "2i", 0.1008, 0.7832, 0.0018], ["C", "2i", 0.0929, 0.5551, 0.3468], ["C", "2i", 0.1019, 0.1591, 0.8427], ["C", "2i", 0.1189, 0.0288, 0.312], ["C", "2i", 0.1583, 0.4043, 0.1425], ["C", "2i", 0.2164, 0.9768, 0.2068], ["C", "2i", 0.2926, 0.6074, 0.3653], ["C", "2i", 0.358, 0.4619, 0.1627], ["C", "2i", 0.4247, 0.0232, 0.1729], ["C", "2i", 0.426, 0.5621, 0.2739], ["H", "2i", -0.0095, 0.5954, 0.4174], ["H", "2i", 0.1287, 0.5867, 0.7778], ["H", "2i", 0.1802, 0.1146, 0.3929], ["H", "2i", 0.2366, 0.784, 0.951], ["H", "2i", 0.4367, 0.0996, 0.0849], ["H", "2i", 0.419, 0.3948, 0.7112], ["H", "2i", 0.4613, 0.4284, 0.0903], ["H", "2i", 0.4912, 0.9024, 0.1532], ["H", "2i", 0.5045, 0.1047, 0.2509], ["N", "2i", 0.0903, 0.8702, 0.1207], ["N", "2i", 0.2153, 0.258, 0.9289], ["S", "2i", 0.1309, 0.0505, 0.6942], ["Cl", "2i", 0.3764, 0.7353, 0.5042]], "relaxed_in": "r²SCAN+rVV10", "starting_structure": "a measured one from the Crystallography Open Database"}, "ground_state": {"method": "r²SCAN+rVV10", "program": "dft", "energy_above_hull_meV_per_atom": 275, "magnetic_order": "none"}, "notes_on_the_results": {"notes": ["By Löwdin's projections, Cl's p orbital along the axis of Vzz holds 1.29 electrons, and the two across it 1.94 each on average. These counts move charge from anions to cations, so they compare only between sites with like neighbours, and to about 0.03 electron. In our tests such counts followed large changes of a gradient, but not always those of about 10%.", "Where the asymmetry is near 1, Vzz's sign and axis say little."]}, "run_times": {"this_property": ["r²SCAN+rVV10 single point with electric field gradients (50 atoms, 80 k-points): 21 s on 16 vCPUs (AMD EPYC).", "r²SCAN+rVV10 single point (50 atoms, 80 k-points): 33 s on 16 vCPUs (AMD EPYC).", "Together these used 14 vCPU-minutes."]}}